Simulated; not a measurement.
{"formula": "BaLaPdS3", "space_group": "Cmcm", "property": "band gap", "method": {"name": "HSE06, without phonons or spin–orbit coupling", "program": "dft", "known_error": "In our tests HSE06 closed several narrow gaps, of up to 0.3 eV, and an optical one of 0.75 eV. A zero can also be false where the real crystal has a lower symmetry."}, "notes": ["The calculation keeps the crystal's symmetry, so it could miss a gap that needs orbitals or charges to order, or atoms to pair."], "caution": "The crystal's structure or ground state is in some doubt; see the notes after the results.", "values": {"band_gap_eV": 0.0}, "structure": {"cell": {"a": 4.109, "b": 13.612, "c": 10.742}, "sites": [["Ba", "4c", 0, 0.2528, 0.25], ["La", "4a", 0, 0, 0], ["Pd", "4c", 0, 0.521, 0.25], ["S", "4c", 0, 0.9272, 0.25], ["S", "8f", 0, 0.3599, 0.5709]], "relaxed_in": "r²SCAN+rVV10", "starting_structure": "a calculated one from the Alexandria database"}, "ground_state": {"method": "r²SCAN+rVV10", "program": "dft", "energy_above_hull_meV_per_atom": 95, "band_gap_eV": 0.0, "magnetic_order": "none", "kind_of_order_is_decided_in_this_method": false}, "notes_on_the_results": {"notes": ["The remaining notes are on the crystal's structure and ground state.", "The magnetic order is undecided, since the lowest states are too close to rank with confidence."]}, "run_times": {"this_property": ["HSE06 single point with band energies (12 atoms, 81 k-points, bands at 12 k-points): 49 s on 16 vCPUs (Intel Xeon).", "HSE06 single point (12 atoms, 81 k-points): 55 s on 16 vCPUs (Intel Xeon).", "Together these used 28 vCPU-minutes."]}}